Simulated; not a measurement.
{"series": "Wet etching by water, with 3 further water molecules: Zn(OH)(H₂O)₂ bound to a metal through O", "what_changes": "the group that leaves", "about": "These values are gathered from the members' own records, and the series may have further members that aren't given here. A pair of members is compared in the methods that have both. The methods disagree on it if two put it in opposite orders, each by more than any stated margin, and it's otherwise too close to tell if one is within that margin. Signs are counted likewise. A percentage is null where the mean size is within the margin. Agreement between methods doesn't show that they're right.", "quantities": [{"quantity": "the free-energy barrier at 25 °C, in kJ/mol, as the largest rise from the separate reactants, their complex or an intermediate", "methods_and_checks": ["Each cluster is a free molecule, whose name gives the bond that breaks after a dash, or as atoms 1 and 2 of its SMILES, and one step's rate isn't a film's etch rate. The functionals' values are def2-TZVPD single points by PySCF 2.15.1, in SMD water unless another continuum is named, on B3LYP-D4's structures, which a learned potential proposed, and with B3LYP-D4's vibrations. Any CCSD(T) is Psi4 1.11's DLPNO, with MP2's correction to the basis limit and ωB97M-V's solvation. The separate reactants are the cluster alone, and the etchant with its waters, each at 1 mol/L but for water, which is pure. Every method's barrier is along the path whose top is the lowest found by ωB97M-V, though it may start from a minimum beside that path, and every method's highest free energy is on that same path, which needn't be the lowest by the other methods. These calculations missed their check against measurements. ωB97M-V's barriers are 13 kJ/mol (17%) off on average for molecules in water, and order 49 of 53 clearly different pairs rightly, but its differences are about as far off as the measured ones are large. Against films' etch rates it's 27 kJ/mol (30%) off for Si, Ge and their compounds, and 44 (54%) too low for metals' oxides. It orders only 24 of 35 clear pairs of films rightly, and wrongly makes nitride faster than silica in dilute HF, and Ge slower than Si in H₂O₂.", "A metal starts with at most four neighbours here, fewer than it has in many solids, and so may react far more easily than its film. Its levels include its uptake of water, which is taken to be fast, so they aren't like for like with a nonmetal's. It can take up only the case's own few waters, which it shares with any second metal, so it may still have too few."], "members": [{"member": "Zn(OH)(H₂O)₂–OIn(OH)₂(H₂O)", "note": "Hydrolysis. The cluster's form has OH(In) and OH(In)(Zn) in place of the named form's O(In)(Zn) and OH₂(In), since none was found that is clearly lower by ωB97M-V.", "ωB97M-V": 37.7, "PBE0-D3(BJ)": 42.1, "r²SCAN-D4": 38.2, "LC-ωPBE-D3(BJ)": 43.3, "ωB97M-V in C-PCM": 40.0}, {"member": "Zn(OH)(H₂O)₂–OGa(OH)₂(H₂O)", "note": "Hydrolysis. The cluster's form has OH(Ga) and OH(Ga)(Zn) in place of the named form's O(Ga)(Zn) and OH₂(Ga), since none was found that is clearly lower by ωB97M-V.", "ωB97M-V": 29.4, "PBE0-D3(BJ)": 38.5, "r²SCAN-D4": 32.6, "LC-ωPBE-D3(BJ)": 36.0, "ωB97M-V in C-PCM": 38.3}, {"member": "Zn(OH)(H₂O)₂–OZn(OH)(H₂O)₂", "note": "Hydrolysis. The cluster's form has OH(Zn) and OH(Zn)(Zn) in place of the named form's O(Zn)(Zn) and OH₂(Zn), since none was found that is clearly lower by ωB97M-V.", "ωB97M-V": 33.5, "PBE0-D3(BJ)": 39.9, "r²SCAN-D4": 36.0, "LC-ωPBE-D3(BJ)": 39.1, "ωB97M-V in C-PCM": 35.2}, {"member": "Zn(OH)(H₂O)₂–OSn(OH)₃", "note": "Hydrolysis.", "ωB97M-V": 32.7, "PBE0-D3(BJ)": 36.0, "r²SCAN-D4": 33.8, "LC-ωPBE-D3(BJ)": 34.2, "ωB97M-V in C-PCM": 39.4}], "agreement": {"margin": 4.0, "all methods": {"on_each_member's_sign": {"agree": 4, "disagree": 0}, "on_each_pair's_order": {"agree": 0, "disagree": 1, "too_close_to_tell": 5}}, "PBE0-D3(BJ) against ωB97M-V": {"on_each_member's_sign": {"agree": 4, "disagree": 0}, "on_each_pair's_order": {"agree": 1, "disagree": 0, "too_close_to_tell": 5}, "mean_difference": 5.8, "mean_absolute_difference_as_percent_of_the_mean_size": 17.4, "mean_absolute_difference_in_changes_between_members_as_percent_of_their_mean_size": 75.5}, "r²SCAN-D4 against ωB97M-V": {"on_each_member's_sign": {"agree": 4, "disagree": 0}, "on_each_pair's_order": {"agree": 2, "disagree": 0, "too_close_to_tell": 4}, "mean_difference": 1.82, "mean_absolute_difference_as_percent_of_the_mean_size": 5.5, "mean_absolute_difference_in_changes_between_members_as_percent_of_their_mean_size": 37.0}, "LC-ωPBE-D3(BJ) against ωB97M-V": {"on_each_member's_sign": {"agree": 4, "disagree": 0}, "on_each_pair's_order": {"agree": 3, "disagree": 0, "too_close_to_tell": 3}, "mean_difference": 4.82, "mean_absolute_difference_as_percent_of_the_mean_size": 14.5, "mean_absolute_difference_in_changes_between_members_as_percent_of_their_mean_size": 59.5}, "ωB97M-V in C-PCM against ωB97M-V": {"on_each_member's_sign": {"agree": 4, "disagree": 0}, "on_each_pair's_order": {"agree": 1, "disagree": 0, "too_close_to_tell": 5}, "mean_difference": 4.9, "mean_absolute_difference_as_percent_of_the_mean_size": 14.7, "mean_absolute_difference_in_changes_between_members_as_percent_of_their_mean_size": 101.2}}}, {"quantity": "the path's highest free energy above the separate reactants at 25 °C, in kJ/mol", "methods_and_checks": ["Each cluster is a free molecule, whose name gives the bond that breaks after a dash, or as atoms 1 and 2 of its SMILES, and one step's rate isn't a film's etch rate. The functionals' values are def2-TZVPD single points by PySCF 2.15.1, in SMD water unless another continuum is named, on B3LYP-D4's structures, which a learned potential proposed, and with B3LYP-D4's vibrations. Any CCSD(T) is Psi4 1.11's DLPNO, with MP2's correction to the basis limit and ωB97M-V's solvation. The separate reactants are the cluster alone, and the etchant with its waters, each at 1 mol/L but for water, which is pure. Every method's barrier is along the path whose top is the lowest found by ωB97M-V, though it may start from a minimum beside that path, and every method's highest free energy is on that same path, which needn't be the lowest by the other methods. These calculations missed their check against measurements. ωB97M-V's barriers are 13 kJ/mol (17%) off on average for molecules in water, and order 49 of 53 clearly different pairs rightly, but its differences are about as far off as the measured ones are large. Against films' etch rates it's 27 kJ/mol (30%) off for Si, Ge and their compounds, and 44 (54%) too low for metals' oxides. It orders only 24 of 35 clear pairs of films rightly, and wrongly makes nitride faster than silica in dilute HF, and Ge slower than Si in H₂O₂.", "A metal starts with at most four neighbours here, fewer than it has in many solids, and so may react far more easily than its film. Its levels include its uptake of water, which is taken to be fast, so they aren't like for like with a nonmetal's. It can take up only the case's own few waters, which it shares with any second metal, so it may still have too few."], "members": [{"member": "Zn(OH)(H₂O)₂–OIn(OH)₂(H₂O)", "ωB97M-V": 18.8, "PBE0-D3(BJ)": 28.3, "r²SCAN-D4": 5.3, "LC-ωPBE-D3(BJ)": 28.9, "ωB97M-V in C-PCM": 5.4}, {"member": "Zn(OH)(H₂O)₂–OGa(OH)₂(H₂O)", "ωB97M-V": 24.9, "PBE0-D3(BJ)": 25.9, "r²SCAN-D4": 17.8, "LC-ωPBE-D3(BJ)": 30.8, "ωB97M-V in C-PCM": 28.6}, {"member": "Zn(OH)(H₂O)₂–OZn(OH)(H₂O)₂", "ωB97M-V": 25.1, "PBE0-D3(BJ)": 20.6, "r²SCAN-D4": 15.4, "LC-ωPBE-D3(BJ)": 28.5, "ωB97M-V in C-PCM": 18.3}, {"member": "Zn(OH)(H₂O)₂–OSn(OH)₃", "ωB97M-V": -69.7, "PBE0-D3(BJ)": -53.7, "r²SCAN-D4": -78.1, "LC-ωPBE-D3(BJ)": -64.0, "ωB97M-V in C-PCM": -69.9}], "agreement": {"margin": 4.0, "all methods": {"on_each_member's_sign": {"agree": 4, "disagree": 0}, "on_each_pair's_order": {"agree": 3, "disagree": 1, "too_close_to_tell": 2}}, "PBE0-D3(BJ) against ωB97M-V": {"on_each_member's_sign": {"agree": 4, "disagree": 0}, "on_each_pair's_order": {"agree": 3, "disagree": 1, "too_close_to_tell": 2}, "mean_difference": 5.5, "mean_absolute_difference_as_percent_of_the_mean_size": 22.4, "mean_absolute_difference_in_changes_between_members_as_percent_of_their_mean_size": 24.1}, "r²SCAN-D4 against ωB97M-V": {"on_each_member's_sign": {"agree": 4, "disagree": 0}, "on_each_pair's_order": {"agree": 5, "disagree": 0, "too_close_to_tell": 1}, "mean_difference": -9.67, "mean_absolute_difference_as_percent_of_the_mean_size": 27.9, "mean_absolute_difference_in_changes_between_members_as_percent_of_their_mean_size": 7.1}, "LC-ωPBE-D3(BJ) against ωB97M-V": {"on_each_member's_sign": {"agree": 4, "disagree": 0}, "on_each_pair's_order": {"agree": 3, "disagree": 0, "too_close_to_tell": 3}, "mean_difference": 6.28, "mean_absolute_difference_as_percent_of_the_mean_size": 18.1, "mean_absolute_difference_in_changes_between_members_as_percent_of_their_mean_size": 7.0}, "ωB97M-V in C-PCM against ωB97M-V": {"on_each_member's_sign": {"agree": 4, "disagree": 0}, "on_each_pair's_order": {"agree": 5, "disagree": 0, "too_close_to_tell": 1}, "mean_difference": -4.18, "mean_absolute_difference_as_percent_of_the_mean_size": 17.4, "mean_absolute_difference_in_changes_between_members_as_percent_of_their_mean_size": 19.9}}}, {"quantity": "the free energy of the whole reaction with the neutral reagent, between separate molecules with no explicit water at 25 °C, in kJ/mol", "methods_and_checks": ["Each cluster is a free molecule, whose name gives the bond that breaks after a dash, or as atoms 1 and 2 of its SMILES, and one step's rate isn't a film's etch rate. The functionals' values are def2-TZVPD single points by PySCF 2.15.1, in SMD water unless another continuum is named, on B3LYP-D4's structures, which a learned potential proposed, and with B3LYP-D4's vibrations. Any CCSD(T) is Psi4 1.11's DLPNO, with MP2's correction to the basis limit and ωB97M-V's solvation. The separate reactants are the cluster alone, and the etchant with its waters, each at 1 mol/L but for water, which is pure.", "Against eight measured equilibria, ωB97M-V's net reactions are 28 kJ/mol (109%) too favourable for the four in which HF replaces a borate's OH, and 6 (47%) off on average for the rest."], "members": [{"member": "Zn(OH)(H₂O)₂–OIn(OH)₂(H₂O)", "note": "The form of [OH][Zn](<-[OH2])(<-[OH2])[O][In]([OH])([OH])<-[OH2] that is used has OH(In) and OH(In)(Zn) in place of the named form's O(In)(Zn) and OH₂(In), since none was found that is clearly lower by ωB97M-V.", "ωB97M-V": 57.3, "PBE0-D3(BJ)": 64.5, "r²SCAN-D4": 64.8, "LC-ωPBE-D3(BJ)": 61.2, "CCSD(T)": 54.2, "ωB97M-V in C-PCM": 79.0}, {"member": "Zn(OH)(H₂O)₂–OGa(OH)₂(H₂O)", "note": "The form of [OH][Zn](<-[OH2])(<-[OH2])[O][Ga]([OH])([OH])<-[OH2] that is used has OH(Ga) and OH(Ga)(Zn) in place of the named form's O(Ga)(Zn) and OH₂(Ga), since none was found that is clearly lower by ωB97M-V.", "ωB97M-V": 63.7, "PBE0-D3(BJ)": 70.6, "r²SCAN-D4": 71.0, "LC-ωPBE-D3(BJ)": 67.1, "CCSD(T)": 59.6, "ωB97M-V in C-PCM": 85.1}, {"member": "Zn(OH)(H₂O)₂–OZn(OH)(H₂O)₂", "note": "The form of [OH][Zn](<-[OH2])(<-[OH2])[O][Zn]([OH])(<-[OH2])<-[OH2] that is used has OH(Zn) and OH(Zn)(Zn) in place of the named form's O(Zn)(Zn) and OH₂(Zn), since none was found that is clearly lower by ωB97M-V.", "ωB97M-V": 50.4, "PBE0-D3(BJ)": 60.0, "r²SCAN-D4": 62.1, "LC-ωPBE-D3(BJ)": 56.1, "CCSD(T)": 42.8, "ωB97M-V in C-PCM": 75.9}, {"member": "Zn(OH)(H₂O)₂–OSn(OH)₃", "ωB97M-V": -2.0, "PBE0-D3(BJ)": 2.0, "r²SCAN-D4": 3.6, "LC-ωPBE-D3(BJ)": -1.9, "CCSD(T)": -0.9, "ωB97M-V in C-PCM": 9.4}], "agreement": {"margin": 4.0, "all methods": {"on_each_member's_sign": {"agree": 3, "disagree": 0, "too_close_to_tell": 1}, "on_each_pair's_order": {"agree": 5, "disagree": 0, "too_close_to_tell": 1}}, "PBE0-D3(BJ) against ωB97M-V": {"on_each_member's_sign": {"agree": 3, "disagree": 0, "too_close_to_tell": 1}, "on_each_pair's_order": {"agree": 6, "disagree": 0}, "mean_difference": 6.92, "mean_absolute_difference_as_percent_of_the_mean_size": 16.0, "mean_absolute_difference_in_changes_between_members_as_percent_of_their_mean_size": 8.4}, "r²SCAN-D4 against ωB97M-V": {"on_each_member's_sign": {"agree": 3, "disagree": 0, "too_close_to_tell": 1}, "on_each_pair's_order": {"agree": 5, "disagree": 0, "too_close_to_tell": 1}, "mean_difference": 8.03, "mean_absolute_difference_as_percent_of_the_mean_size": 18.5, "mean_absolute_difference_in_changes_between_members_as_percent_of_their_mean_size": 9.1}, "LC-ωPBE-D3(BJ) against ωB97M-V": {"on_each_member's_sign": {"agree": 3, "disagree": 0, "too_close_to_tell": 1}, "on_each_pair's_order": {"agree": 6, "disagree": 0}, "mean_difference": 3.27, "mean_absolute_difference_as_percent_of_the_mean_size": 7.6, "mean_absolute_difference_in_changes_between_members_as_percent_of_their_mean_size": 8.5}, "CCSD(T) against ωB97M-V": {"on_each_member's_sign": {"agree": 3, "disagree": 0, "too_close_to_tell": 1}, "on_each_pair's_order": {"agree": 6, "disagree": 0}, "mean_difference": -3.42, "mean_absolute_difference_as_percent_of_the_mean_size": 9.2, "mean_absolute_difference_in_changes_between_members_as_percent_of_their_mean_size": 13.3}, "ωB97M-V in C-PCM against ωB97M-V": {"on_each_member's_sign": {"agree": 3, "disagree": 0, "too_close_to_tell": 1}, "on_each_pair's_order": {"agree": 5, "disagree": 0, "too_close_to_tell": 1}, "mean_difference": 20.0, "mean_absolute_difference_as_percent_of_the_mean_size": 46.1, "mean_absolute_difference_in_changes_between_members_as_percent_of_their_mean_size": 20.9}}}]}